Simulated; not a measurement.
{"material": "amorphous Zr₄₇Cu₃₁Al₁₃Ni₉", "nominal_atomic_percent": {"Al": 13.0, "Cu": 31.0, "Ni": 9.0, "Zr": 47.0}, "how_its_cells_were_made": "The learned potential PET-MAD-S 1.6 cooled 6 melts of about 100 atoms (starting temperature 2000 to 2300 K) at 22 to 25 K/ps, with its pressure corrected to DFT's, to 45% of their starting temperature, and then to 300 K in a few ps. VASP, in r²SCAN at one k-point, without spin, then relaxed each glass's atoms and volume at 0 K. So fast a quench leaves more disorder than a real glass has, and the composition may really crystallise or unmix.", "cell": "Number 6 of 6. One cell's values scatter about the glass's.", "atoms_in_the_cell": {"Al": 13, "Cu": 31, "Ni": 9, "Zr": 47}, "structure": {"method": "A learned potential's quench, relaxed in r²SCAN by VASP.", "cubic_cell_side_angstrom": 12.034, "positions_angstrom": {"Al": [[10.86, 2.42, 6.0], [7.66, 5.31, 7.0], [11.02, 3.85, 1.37], [9.08, 9.08, 1.55], [1.04, 4.45, 9.38], [4.24, 9.72, 2.17], [8.86, 6.89, 8.92], [2.78, 3.45, 1.76], [10.49, 1.16, 1.67], [11.16, 7.71, 0.63], [6.53, 6.28, 2.23], [7.23, 7.99, 6.8], [9.65, 11.67, 6.96]], "Cu": [[11.32, 4.82, 4.01], [2.39, 11.08, 1.12], [2.32, 8.32, 3.44], [3.14, 3.76, 7.65], [3.24, 6.24, 4.51], [6.25, 6.58, 8.95], [1.44, 6.55, 10.76], [4.93, 2.64, 9.89], [0.08, 2.4, 8.08], [3.11, 5.68, 0.37], [4.19, 10.05, 11.6], [9.63, 1.81, 8.44], [5.24, 2.7, 2.47], [0.54, 6.9, 4.73], [0.36, 11.87, 7.38], [9.17, 11.8, 0.03], [2.32, 6.14, 8.13], [7.0, 1.84, 8.87], [4.43, 4.99, 2.74], [6.76, 8.7, 2.19], [9.05, 9.27, 7.75], [6.15, 1.64, 4.58], [1.75, 4.49, 4.04], [0.95, 4.4, 12.01], [3.97, 7.17, 2.23], [2.94, 3.34, 11.24], [8.29, 0.29, 4.72], [5.77, 3.95, 7.78], [0.25, 8.76, 10.57], [11.07, 10.12, 8.79], [9.01, 11.25, 2.51]], "Ni": [[1.26, 9.42, 8.26], [4.09, 0.34, 5.21], [4.13, 10.0, 5.0], [4.94, 8.84, 7.24], [11.71, 2.9, 10.52], [7.64, 6.64, 4.86], [9.33, 4.49, 5.47], [6.83, 1.55, 11.34], [0.62, 11.99, 2.43]], "Zr": [[7.91, 6.93, 11.75], [4.36, 1.0, 0.08], [8.24, 11.65, 9.52], [3.43, 0.81, 2.93], [9.55, 9.13, 10.66], [6.55, 10.94, 6.77], [2.4, 8.08, 6.23], [5.07, 11.72, 9.57], [1.78, 1.58, 5.98], [0.77, 4.73, 6.43], [0.53, 2.34, 3.35], [8.7, 9.41, 4.6], [9.34, 2.85, 3.61], [9.38, 2.3, 11.15], [11.85, 7.12, 8.47], [10.22, 4.41, 8.19], [6.75, 4.32, 4.27], [7.92, 2.31, 6.48], [8.09, 4.13, 1.12], [2.36, 1.58, 9.28], [6.22, 11.13, 3.67], [10.5, 5.45, 11.06], [10.94, 11.94, 4.35], [1.07, 1.49, 0.25], [11.5, 10.68, 0.61], [5.47, 8.02, 4.48], [2.0, 8.48, 0.56], [10.08, 6.87, 5.95], [9.41, 6.31, 2.81], [6.79, 10.63, 0.23], [11.59, 9.56, 6.22], [1.83, 10.74, 4.27], [4.77, 6.11, 6.74], [3.91, 3.44, 4.9], [7.43, 4.33, 9.88], [11.49, 8.94, 3.25], [1.85, 10.92, 10.44], [4.83, 1.62, 7.2], [5.39, 4.11, 0.23], [11.37, 0.36, 9.88], [3.14, 10.96, 7.29], [7.38, 1.26, 1.8], [5.11, 7.55, 11.98], [1.02, 6.04, 2.15], [4.08, 5.31, 9.82], [3.36, 8.4, 9.37], [6.67, 9.08, 9.52]]}}, "density": {"method": "The volume that VASP's r²SCAN gave after the learned potential's quench.", "known_error": "Against 31 measured amorphous metals it was 3% high on average, and its root-mean-square error in a change was 9%.", "g_per_cm3": 6.8}, "resistivity": {"method": "Calculated by the Kubo–Greenwood formula, in r²SCAN without spin, by our plane-wave PAW DFT code, at 500 eV on a shifted 3×3×3 mesh. The formula's delta function is broadened to a half-width of 0.1 eV at 1/e of its height. The conductivity is averaged over the axes. The structure is VASP's relaxed one, with no thermal motion, so the temperature enters only by the Fermi function. Spin–orbit coupling, localisation beyond the cell, and a real sample's impurities, voids and surfaces are left out.", "known_error": "It narrowly missed our bar on 93 measured amorphous metals with under 40% of Mn, Fe and Co. It was about 10% low on average, and the root-mean-square error of the logarithm was 26% (32% among films), against 53% for one constant. By a split made afterwards, the 71 that are based on transition metals give 21% against 28%, with 83% of clearly different pairs in the right order, where our bar is 85%. All ten that measure over 300 µΩ cm came out at 0.4 to 0.7 of that. Only one of the 93 held nitrogen, and none was a boride or phosphide of an early transition metal.", "at_300_k_microohm_cm": 171.0, "at_other_broadenings_microohm_cm": {"0.05 eV": 168.0, "0.2 eV": 169.0, "0.4 eV": 165.0}, "notes_on_the_results": {"cautions": ["Among the checked alloys that were calculated at 100 to 200 µΩ cm, one constant did as well as this method (22%), so a small difference from another such alloy may not be real."]}}, "density_of_states": {"method": "Our sums over the same levels, in r²SCAN without spin, by our plane-wave PAW DFT code, each broadened by exp(−x²/s²) with s = 0.15 eV, and counting both spins.", "known_error": "It wasn't checked against measurements. A measured Sommerfeld coefficient is larger than the bare one, by the electrons' coupling to vibrations and spins.", "at_the_fermi_level_per_ev_and_atom": 0.77}, "run_times": ["r²SCAN ground state and Kubo–Greenwood sums in our DFT code (100 atoms): 361 s on 16 vCPUs (AMD EPYC)."]}